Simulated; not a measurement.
{"material": "amorphous Si₇₈H₁₂O₁₀ at 2.380 g/cm³", "nominal_atomic_percent": {"H": 12.0, "O": 10.0, "Si": 78.0}, "how_its_cells_were_made": "Learned potentials (NEPs) cooled 6 melts of about 110 atoms (starting temperature 2400 to 2700 K) at 5.4 to 340 K/ps, at the stated density. Of several coolings of each, the amorphous one of lowest energy was annealed by the learned potential PET-MAD. The amorphous ones were 5 from NEP89 and 1 from the NEP fitted to PBEsol. VASP, in r²SCAN+rVV10 without spin, then relaxed each glass's atoms at 0 K. Springs hindered gas molecules from forming while it was hot, and O from bonding to C or H. The density is an input. So fast a quench leaves far more dangling bonds than a real film has, and the composition may really crystallise or unmix.", "cell": "Number 5 of 6. One cell's values scatter about the glass's.", "atoms_in_the_cell": {"H": 14, "O": 11, "Si": 87}, "structure": {"method": "A learned potential's quench, last relaxed in r²SCAN+rVV10 by our DFT code.", "cubic_cell_side_angstrom": 12.248, "positions_angstrom": {"H": [[4.77, 11.16, 10.53], [1.79, 12.08, 10.18], [0.89, 8.72, 1.23], [3.24, 8.07, 8.14], [10.73, 11.04, 3.22], [2.08, 12.17, 0.81], [5.62, 0.98, 11.15], [0.05, 10.0, 3.06], [0.57, 3.93, 1.37], [1.32, 2.0, 0.22], [6.01, 7.81, 8.16], [0.82, 10.75, 8.0], [11.97, 7.41, 3.24], [11.58, 10.22, 4.97]], "O": [[1.17, 10.36, 11.22], [2.97, 2.44, 2.79], [4.41, 4.08, 8.89], [11.13, 10.74, 0.27], [11.38, 11.12, 9.89], [6.45, 3.68, 7.48], [11.28, 1.28, 8.89], [9.65, 0.89, 0.99], [11.66, 0.93, 11.55], [12.07, 0.73, 2.08], [1.49, 1.12, 4.28]], "Si": [[3.35, 10.5, 6.47], [11.33, 6.71, 2.09], [9.94, 7.79, 0.62], [0.92, 7.78, 9.53], [3.62, 9.48, 8.58], [4.53, 1.97, 2.46], [10.81, 3.4, 6.51], [6.88, 6.69, 6.91], [11.41, 3.64, 0.96], [6.03, 8.51, 1.97], [2.5, 5.91, 0.89], [8.05, 12.13, 3.57], [7.82, 7.24, 1.26], [9.92, 5.52, 6.65], [9.43, 10.33, 3.04], [3.82, 9.64, 0.03], [4.25, 7.48, 0.68], [8.67, 0.39, 10.38], [2.57, 1.03, 9.79], [8.84, 4.85, 10.56], [8.02, 2.63, 10.31], [4.85, 4.04, 7.3], [0.96, 7.72, 5.8], [2.27, 7.97, 3.91], [9.35, 0.07, 5.53], [12.17, 2.49, 8.18], [5.89, 10.55, 0.75], [8.2, 3.51, 2.59], [3.88, 2.16, 6.11], [8.67, 6.41, 3.26], [10.31, 4.61, 2.76], [5.16, 3.32, 0.77], [8.89, 2.1, 6.51], [1.75, 5.69, 8.9], [7.66, 9.49, 10.0], [11.21, 1.36, 0.82], [8.61, 6.1, 8.53], [7.62, 8.63, 5.79], [5.95, 9.14, 4.24], [10.91, 0.4, 10.19], [2.08, 5.8, 6.55], [4.76, 11.91, 2.31], [2.33, 9.4, 10.54], [5.93, 11.46, 4.23], [4.88, 5.22, 3.86], [10.41, 9.09, 7.5], [3.37, 4.16, 11.91], [4.01, 8.54, 5.3], [7.66, 3.18, 4.83], [2.44, 2.47, 4.34], [5.26, 6.8, 10.9], [8.72, 10.47, 6.74], [11.24, 7.94, 10.85], [9.72, 10.05, 0.81], [2.74, 11.05, 1.55], [0.45, 9.12, 7.62], [4.75, 0.3, 9.96], [7.85, 11.33, 8.64], [7.1, 5.75, 11.9], [11.6, 11.68, 5.25], [3.82, 5.22, 9.94], [1.34, 4.47, 4.7], [5.64, 8.58, 9.44], [6.41, 4.9, 1.87], [6.73, 1.95, 12.12], [4.55, 6.14, 6.1], [12.2, 1.07, 3.69], [9.39, 8.34, 4.3], [8.21, 1.34, 1.67], [10.9, 7.49, 5.87], [4.85, 0.01, 6.15], [1.3, 9.5, 2.45], [11.54, 3.37, 4.31], [11.11, 4.91, 11.32], [1.97, 1.49, 7.59], [0.31, 6.56, 0.14], [7.89, 10.88, 11.84], [1.26, 11.68, 6.72], [11.81, 10.15, 11.14], [7.22, 2.37, 8.14], [5.43, 2.98, 4.36], [2.64, 5.73, 3.19], [1.82, 2.66, 11.24], [6.05, 0.36, 8.08], [9.44, 8.11, 9.35], [0.42, 4.0, 9.87], [8.01, 5.4, 5.27]]}}, "density": {"method": "It's an input.", "g_per_cm3": 2.38}, "pressure": {"method": "The static pressure at that density, in r²SCAN+rVV10 by our DFT code.", "known_error": "It was within 1.5 GPa of VASP's in 19 films. It depends on the quench, and isn't a prediction of a deposited film's stress.", "gpa": 3.8}, "thermal_conductivity": {"method": "Calculated by the harmonic theory of Allen and Feldman, in r²SCAN+rVV10 without spin, by our plane-wave PAW DFT code. That relaxed the cell's atoms again at its volume, to 0.003 eV/Å, and found its force constants by perturbation theory, at 500 eV and the k-point (¼, ¼, ¼). They were interpolated to 4×4×4 wavevectors. The long-ranged forces of the Born charges are left out in this cell, where the filled and empty levels at that k-point, which may be a defect's, lie within 0.5 eV, and the levels there are smeared by 0.05 eV. A mode's diffusivity sums its couplings to the others by the heat flux, and we gave that sum's delta function a Gaussian's standard deviation of 1.1 meV, which is four spacings of the lower half of the modes. The modes have Bose–Einstein statistics, and the structure is frozen at every temperature. Anharmonicity, the long free paths of sound waves, any electrons' heat and a film's interfaces are left out.", "known_error": "It failed its check, and can read far too low. For 17 films of silicon nitride, silicon and carbon at room temperature, it gave a median 0.7 of the measured value, and 0.4 to 1.0 for eight in ten. It told them apart no better than one constant does. Hydrogenated silicon came out at a third of the measured value, and a bulk diamond-like carbon at under a tenth. Three carbon films read 0.8 to 1.5 at room temperature, and 0.4 to 0.9 at 100 K.", "cautions": ["Some of these results are doubtful; see the notes after them."], "at_300_k_w_per_m_k": 0.719, "along_x_y_and_z_at_300_k_w_per_m_k": [0.77, 0.629, 0.759], "by_temperature_w_per_m_k": {"100 K": 0.436, "150 K": 0.568, "200 K": 0.644, "250 K": 0.69, "300 K": 0.719, "400 K": 0.752, "500 K": 0.768, "600 K": 0.778}, "notes_on_the_results": {"cautions": ["In this cell, halving or doubling the Gaussian changes the value at 100 K by 14%."]}}, "run_times": ["r²SCAN+rVV10 relaxation, perturbation theory and Allen–Feldman sums in our DFT code (112 atoms): 1,622 s on 16 vCPUs (AMD EPYC)."]}